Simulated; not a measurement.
{"material": "amorphous SiO₂/largely crystalline HfO₂ with an oxide layer of 50% Be and 50% P", "family": "dipole layers between amorphous silica and largely crystalline hafnia", "design": {"dopant": "Be", "codopant": "P", "share": 50}, "added_cations_1e14_per_cm2": {"Be": 3.63, "P": 3.63}, "method": "Learned potentials made this structure. NEP89 quenched the two films, and PET-MAD relaxed them, and then, with every mass set to 25 u, melted the middle of the stack at 5000 K, held it at 3200 K for 4.5 ps, cooled it to 1400 K in 9 ps and then to 100 K, and relaxed it. r²SCAN at 500 eV (PAW, Γ point, dipole correction) then relaxed it for up to 12 steps, towards 0.12 eV/Å. Atoms tagged 0 stayed where the potentials put them, and those tagged 2 moved as one body. The undoped stacks' and crystalline oxides' values were calculated beforehand in the DFT code, with the same PAW files. A threshold shift is the vacuum step of a blank, which is the same stack with a layer of HfO₂, less this stack's. In trials with P alone, no chain of bonds joined the silica to the hafnia in 3 of 16 cells. The shift of such a cell is that of two separate faces with the oxide between them, and not of a bonded gate stack.", "check_against_measurements": "This method missed its check: for six elements, differences between mean shifts were 0.32 V off, where 0.25 was allowed and predicting no change gives 0.44. That supports a large change's direction, and not its size. The other quantities are unchecked. No measured shift was compared for Be. No measured shift was compared for P.", "limits": "There is no silicon channel, gate metal or fixed charge, and the layer was put at the interface by hand. The potentials have no explicit long-range electrostatics. PET-MAD's energies favour large dipoles more than r²SCAN's do, so it probably exaggerates differences between layers. The slab's free faces can set its gap. The melt's height is fixed by an assumed volume for each oxide, which the added thickness mostly repeats.", "note": "This is one small glass. Its step scatters from glass to glass by 0.6 to 1.2 V, depending on the layer, so only the mean of many is a prediction. A state's shares are as the DFT code divides it among the atoms, and another division would give other shares.", "zero_of_the_shifts": "The blank only adds HfO₂ to HfO₂, which should shift nothing, yet its vacuum step lies 0.26 ± 0.05 V from that of the stack with no layer, for an unknown cause. So the zero of these shifts is unsure by about that much, and those from the blank were mostly more negative than the measured ones. This layer's mean shift is negative from the blank and positive from the stack with no layer, so the calculation doesn't show which way it moves a threshold.", "threshold_shift_of_all_cells_V": {"mean": -0.254, "standard_error": 0.106, "cells": 126, "mean_from_the_stack_with_no_layer": 0.026}, "r2SCAN": {"vacuum_step_hafnia_less_silica_eV": -1.551, "slab_gap_eV": 4.174, "highest_filled_state_shares": {"Si": 0.03, "O": 0.96, "Hf": 0.0, "Be": 0.01, "P": 0.0}, "lowest_empty_state_shares": {"Si": 0.0, "O": 0.38, "Hf": 0.62, "Be": 0.0, "P": 0.0}, "threshold_shift_V": -0.315, "largest_force_left_eV_per_angstrom": 0.091, "dopants": {"Be": {"effective_coordination_number": 3.25, "oxygen_bond_angstrom": 1.579, "share_of_its_oxygens_on_Si": 0.29, "share_of_its_oxygens_on_Hf": 0.71}, "P": {"effective_coordination_number": 3.97, "oxygen_bond_angstrom": 1.532, "share_of_its_oxygens_on_Si": 0.25, "share_of_its_oxygens_on_Hf": 0.62}}, "Si_O_Si_bridges": 41, "oxygens_on_one_Si": 14, "O_O_bonds": 0}, "structure_from_the_learned_potentials": {"cell_angstrom": [10.5, 10.5, 29.0], "elements": "Si O O O O Si O Si O O O O O O O O Si O O O O Si Si O Si Si Si Si O O O O O O O O O Si O O O Si Si O O O Si O Si Si Si Si O O Si O O O O O O O Si Si O O Si Si O Si O O O O O O O Hf O O O O O O Hf Hf Hf Hf Hf Hf Hf O O Hf Hf Hf Hf Hf Hf Hf Hf Hf Hf O O O O O Hf O O O Hf O O Hf O O O O O O O O O O O O O Hf O O Hf O O O O O Hf O O O O O O Be O P O O O P O O Be O O O O O P O Be O Be P", "tags": "0000011001100101111111111000100010000001101111100111010010010100111111102211121211121211122221211111122122122111212211122212221222112222111221121111111111111111111111", "positions_angstrom": [[9.438, 1.567, 7.342], [3.667, 6.087, 7.502], [10.252, 8.343, 5.722], [7.912, 2.169, 7.495], [0.241, 3.894, 8.624], [10.496, 8.984, 11.667], [1.429, 2.601, 17.886], [0.986, 3.529, 7.25], [6.335, 0.138, 7.257], [5.607, 6.208, 12.123], [6.571, 0.593, 11.426], [3.45, 8.221, 9.025], [4.907, 9.695, 5.365], [1.252, 1.921, 10.927], [9.073, 8.654, 8.221], [1.207, 3.61, 12.786], [1.618, 6.697, 11.425], [5.126, 2.929, 11.471], [1.282, 5.959, 10.025], [4.86, 10.112, 13.26], [4.317, 0.462, 10.705], [5.928, 7.139, 10.759], [8.682, 3.54, 14.926], [1.471, 8.306, 11.452], [10.431, 5.128, 9.618], [6.342, 1.71, 7.612], [2.511, 9.424, 8.435], [1.383, 8.343, 5.925], [10.289, 9.117, 13.257], [2.467, 2.821, 7.372], [5.47, 8.047, 7.305], [5.261, 2.635, 6.796], [5.994, 2.306, 16.379], [9.355, 0.16, 6.562], [1.267, 4.969, 6.576], [10.402, 2.577, 6.486], [9.43, 6.233, 8.962], [3.481, 10.419, 5.777], [10.253, 1.352, 8.736], [1.781, 10.338, 9.486], [5.158, 6.417, 9.545], [2.72, 5.62, 6.255], [2.764, 2.591, 16.981], [9.834, 4.483, 10.994], [5.968, 1.967, 9.149], [5.421, 8.575, 11.214], [1.516, 2.067, 12.52], [7.583, 8.795, 5.977], [6.082, 9.27, 6.442], [5.509, 1.642, 10.643], [5.288, 10.089, 11.717], [8.828, 7.623, 9.477], [2.229, 6.995, 5.492], [10.21, 10.406, 10.979], [9.071, 9.065, 6.633], [2.196, 9.582, 5.206], [0.671, 1.071, 13.486], [1.453, 8.596, 7.531], [3.56, 4.339, 5.589], [7.354, 7.349, 10.06], [3.37, 10.364, 7.417], [9.537, 7.982, 10.877], [4.518, 7.212, 8.314], [3.714, 2.834, 6.276], [3.224, 1.162, 16.372], [0.636, 6.063, 12.568], [0.548, 10.136, 14.276], [10.453, 4.57, 12.502], [3.058, 1.851, 12.955], [0.601, 0.797, 9.978], [3.902, 6.772, 14.056], [3.457, 1.497, 5.346], [0.386, 9.9, 21.767], [3.89, 2.126, 21.975], [2.226, 0.699, 19.698], [10.348, 0.572, 18.45], [7.24, 3.955, 18.107], [7.389, 0.654, 23.356], [5.583, 0.966, 19.969], [7.385, 9.9, 21.769], [5.62, 3.801, 20.066], [7.181, 6.792, 18.959], [4.438, 6.55, 19.306], [5.637, 7.061, 23.787], [7.627, 4.934, 19.71], [3.888, 0.653, 23.354], [9.097, 0.608, 16.996], [7.228, 10.104, 19.539], [2.499, 7.255, 18.403], [2.137, 8.492, 22.251], [9.138, 3.245, 22.271], [9.136, 4.619, 23.74], [2.138, 1.804, 23.791], [9.023, 7.614, 18.372], [5.637, 8.491, 22.251], [0.605, 9.762, 19.67], [3.764, 0.686, 14.5], [6.031, 2.437, 18.429], [3.057, 5.449, 15.63], [3.733, 4.688, 19.522], [3.991, 10.222, 19.751], [7.386, 5.911, 23.366], [3.886, 5.911, 23.365], [2.36, 8.683, 20.152], [9.136, 7.06, 23.786], [5.636, 9.865, 23.718], [5.652, 8.784, 19.977], [2.135, 4.619, 23.74], [5.638, 3.243, 22.272], [3.932, 4.537, 13.142], [9.111, 4.721, 15.953], [3.968, 2.968, 18.147], [0.387, 5.91, 23.364], [0.307, 5.209, 17.666], [3.885, 4.651, 21.786], [0.388, 0.654, 23.354], [7.719, 1.27, 18.511], [7.087, 3.72, 14.602], [5.559, 7.888, 17.32], [0.386, 4.652, 21.785], [5.637, 4.619, 23.74], [7.388, 4.653, 21.785], [4.34, 9.344, 15.661], [0.387, 2.129, 21.976], [9.14, 9.864, 23.719], [2.136, 7.06, 23.785], [3.068, 5.373, 17.616], [3.887, 7.374, 21.97], [0.386, 7.374, 21.968], [9.137, 8.49, 22.252], [9.412, 6.069, 19.704], [9.182, 3.553, 20.152], [2.139, 3.243, 22.271], [9.138, 1.803, 23.793], [7.387, 7.374, 21.968], [7.389, 2.129, 21.977], [3.527, 9.116, 18.028], [9.574, 7.013, 16.498], [0.362, 4.632, 19.617], [5.64, 1.803, 23.794], [2.138, 9.866, 23.72], [0.564, 8.147, 18.449], [9.084, 8.988, 20.087], [3.882, 9.899, 21.766], [5.522, 10.39, 17.726], [4.334, 3.029, 12.757], [8.953, 2.149, 15.652], [4.194, 5.979, 12.781], [2.146, 9.69, 14.504], [4.999, 2.45, 14.211], [8.139, 9.366, 17.754], [5.749, 3.316, 15.27], [2.582, 7.434, 16.291], [5.036, 4.588, 15.667], [5.706, 7.378, 18.893], [0.903, 5.626, 15.29], [10.246, 10.19, 15.645], [3.208, 6.432, 11.67], [2.58, 3.528, 15.695], [2.062, 3.356, 20.168], [10.284, 5.666, 16.3], [1.958, 5.885, 19.838], [1.847, 2.107, 19.255], [9.322, 4.042, 13.52], [2.926, 8.552, 15.323], [4.824, 9.177, 17.113]]}, "structure_after_r2SCAN": {"cell_angstrom": [10.5, 10.5, 29.0], "elements": "Si O O O O Si O Si O O O O O O O O Si O O O O Si Si O Si Si Si Si O O O O O O O O O Si O O O Si Si O O O Si O Si Si Si Si O O Si O O O O O O O Si Si O O Si Si O Si O O O O O O O Hf O O O O O O Hf Hf Hf Hf Hf Hf Hf O O Hf Hf Hf Hf Hf Hf Hf Hf Hf Hf O O O O O Hf O O O Hf O O Hf O O O O O O O O O O O O O Hf O O Hf O O O O O Hf O O O O O O Be O P O O O P O O Be O O O O O P O Be O Be P", "tags": "0000011001100101111111111000100010000001101111100111010010010100111111102211121211121211122221211111122122122111212211122212221222112222111221121111111111111111111111", "positions_angstrom": [[9.438, 1.567, 7.342], [3.667, 6.087, 7.502], [10.252, 8.343, 5.722], [7.912, 2.169, 7.495], [0.241, 3.894, 8.624], [10.627, 9.037, 11.648], [1.766, 2.981, 18.041], [0.986, 3.529, 7.25], [6.335, 0.138, 7.257], [5.716, 6.298, 12.096], [6.642, 0.641, 11.369], [3.45, 8.221, 9.025], [4.907, 9.695, 5.365], [1.38, 1.952, 10.886], [9.073, 8.654, 8.221], [1.375, 3.712, 12.691], [1.738, 6.77, 11.322], [5.265, 3.025, 11.47], [1.349, 6.0, 9.947], [5.002, 10.264, 13.287], [4.346, 0.567, 10.773], [5.983, 7.238, 10.742], [8.949, 3.785, 14.976], [1.592, 8.378, 11.333], [10.478, 5.16, 9.594], [6.342, 1.71, 7.612], [2.511, 9.424, 8.435], [1.383, 8.343, 5.925], [10.563, 9.176, 13.258], [2.467, 2.821, 7.372], [5.47, 8.047, 7.305], [5.261, 2.635, 6.796], [6.245, 2.622, 16.412], [9.355, 0.16, 6.562], [1.267, 4.969, 6.576], [10.402, 2.577, 6.486], [9.43, 6.233, 8.962], [3.481, 10.419, 5.777], [10.253, 1.352, 8.736], [1.797, 10.36, 9.469], [5.235, 6.476, 9.535], [2.72, 5.62, 6.255], [3.056, 2.913, 17.059], [9.925, 4.549, 10.997], [5.956, 1.996, 9.133], [5.426, 8.658, 11.206], [1.685, 2.163, 12.465], [7.583, 8.795, 5.977], [6.082, 9.27, 6.442], [5.566, 1.713, 10.648], [5.352, 10.174, 11.726], [8.892, 7.65, 9.496], [2.229, 6.995, 5.492], [10.262, 10.467, 11.005], [9.071, 9.065, 6.633], [2.196, 9.582, 5.206], [0.833, 1.178, 13.429], [1.453, 8.596, 7.531], [3.56, 4.339, 5.589], [7.421, 7.46, 10.104], [3.37, 10.364, 7.417], [9.651, 8.021, 10.875], [4.518, 7.212, 8.314], [3.714, 2.834, 6.276], [3.44, 1.485, 16.392], [0.788, 6.169, 12.5], [0.764, 10.266, 14.251], [10.619, 4.679, 12.462], [3.223, 2.016, 12.984], [0.641, 0.84, 9.975], [4.038, 6.94, 13.973], [3.457, 1.497, 5.346], [0.834, 10.319, 21.818], [4.338, 2.545, 22.026], [2.647, 1.067, 19.757], [10.771, 0.824, 18.379], [7.628, 4.279, 18.127], [7.837, 1.073, 23.407], [6.003, 1.332, 20.019], [7.833, 10.319, 21.82], [6.047, 4.163, 20.1], [7.578, 7.126, 19.019], [4.84, 6.932, 19.358], [6.085, 7.48, 23.838], [8.037, 5.261, 19.733], [4.336, 1.071, 23.405], [9.434, 0.858, 17.008], [7.651, 10.478, 19.618], [2.886, 7.591, 18.451], [2.585, 8.91, 22.302], [9.586, 3.663, 22.322], [9.584, 5.037, 23.791], [2.586, 2.223, 23.842], [9.425, 7.95, 18.427], [6.085, 8.91, 22.302], [1.028, 10.12, 19.698], [3.999, 0.931, 14.533], [6.411, 2.768, 18.449], [3.325, 5.757, 15.678], [4.162, 5.061, 19.562], [4.409, 10.588, 19.789], [7.834, 6.329, 23.417], [4.334, 6.33, 23.416], [2.78, 9.056, 20.205], [9.584, 7.478, 23.837], [6.084, 10.284, 23.769], [6.088, 9.16, 20.024], [2.583, 5.037, 23.791], [6.086, 3.662, 22.323], [4.047, 4.665, 13.124], [9.466, 4.96, 15.972], [4.306, 3.263, 18.2], [0.835, 6.329, 23.415], [0.714, 5.491, 17.65], [4.333, 5.07, 21.837], [0.836, 1.073, 23.405], [8.104, 1.604, 18.519], [7.354, 3.98, 14.635], [5.94, 8.271, 17.36], [0.834, 5.071, 21.836], [6.085, 5.038, 23.791], [7.836, 5.071, 21.836], [4.627, 9.668, 15.724], [0.835, 2.548, 22.027], [9.588, 10.282, 23.77], [2.584, 7.479, 23.836], [3.495, 5.708, 17.665], [4.335, 7.793, 22.02], [0.834, 7.792, 22.019], [9.585, 8.908, 22.302], [9.839, 6.386, 19.688], [9.611, 3.903, 20.197], [2.587, 3.662, 22.322], [9.586, 2.222, 23.844], [7.835, 7.792, 22.019], [7.837, 2.547, 22.028], [3.879, 9.452, 18.083], [9.863, 7.262, 16.565], [0.791, 4.94, 19.614], [6.088, 2.222, 23.844], [2.586, 10.284, 23.771], [0.962, 8.48, 18.503], [9.522, 9.364, 20.14], [4.33, 10.318, 21.817], [5.822, 10.776, 17.763], [4.494, 3.185, 12.759], [9.214, 2.391, 15.689], [4.295, 6.093, 12.733], [2.375, 9.933, 14.559], [5.251, 2.676, 14.22], [8.47, 9.675, 17.835], [6.0, 3.58, 15.261], [2.913, 7.745, 16.347], [5.28, 4.861, 15.594], [6.117, 7.738, 18.926], [1.197, 5.978, 15.272], [10.443, 10.355, 15.609], [3.323, 6.496, 11.592], [2.81, 3.865, 15.796], [2.533, 3.739, 20.245], [10.608, 5.941, 16.316], [2.357, 6.225, 19.862], [2.336, 2.491, 19.358], [9.549, 4.22, 13.549], [3.189, 8.893, 15.418], [5.161, 9.536, 17.166]]}, "run_times": ["melt and quench of 2 cells with the learned potential PET-MAD, 64 runs (166 atoms): 2,256 to 5,092 s each on 4 vCPUs (AMD EPYC, Intel Xeon).", "r²SCAN relaxation, 126 runs (166 atoms): 120 to 810 s each on 16 vCPUs (AMD EPYC, Intel Xeon).", "HSE06 single point, 4 runs (166 atoms): 592 to 668 s each on 16 vCPUs (AMD EPYC, Intel Xeon)."]}